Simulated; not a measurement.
{"formula": "Rb12NpO7", "space_group": "R-3", "property": "Mössbauer parameters", "of": {"nucleus": "237Np"}, "method": {"name": "r²SCAN+rVV10", "program": "dft", "known_error": "In our tests its isomer shifts missed 6 measured ones by 6 mm/s on average, of a range of 92."}, "notes": ["The parameters are for atoms at rest. They are calculated with harder PAW data than usual. Velocities are for the γ ray of 59.54 keV. The coupling is eQVzz, for the ground level's tabulated quadrupole moment Q of +3886 mb (Stone, IAEA, INDC(NDS)-0833, 2021).", "The isomer shift is against NpAl₂, from the density at the nucleus by a straight line that is fitted to the measured shifts of 6 sites. So few sites, of which only one is in a metal, make the known error itself unsure. The one of Np(VI) was missed by 16 mm/s when it was left out of the fit. We haven't compared this nucleus's calculated couplings with measured ones.", "Spin–orbit coupling is left out, which can move the gradients at and beside Np. In our tests it moved some heavy elements' by next to nothing, and Bi's in Bi₂Se₃ by over half.", "The gradients are those of the magnetic state, whose order, uneven filling of the orbitals or slight distortion can give a site a gradient or an asymmetry that the structure's symmetry forbids.", "The line was fitted to shifts from −57 to +35 mm/s, so one outside that range may be further off.", "The remaining notes are on the crystal's structure and ground state.", "A partly filled 5f shell has several states in r²SCAN, and a calculation can end in one that is up to 0.1 eV per atom above the lowest, with another gap and another ranking of the magnetic orders. In our tests, r²SCAN's volumes for metals with moments on uranium, plutonium or americium ran from 6% too small to 15% too large.", "The ground state's moments on neptunium are the spins alone, without the orbital moments that spin–orbit coupling brings. The real moments on neptunium, and their order, may be quite different, and in many such metals they vanish.", "DFT can miss strong correlation in the 5f bands of neptunium, so the real states at the Fermi level may be quite different.", "Without a U, r²SCAN+rVV10 can turn an insulating oxide or halide with moments into a metal.", "r²SCAN+rVV10 can give a metal moments that are too large, or that the real one lacks, and can choose the wrong order."], "caution": "The crystal's structure or ground state is in some doubt; see the notes after the results.", "values": {"sites": {"Np": {"isomer_shift_mm_per_s": -59, "quadrupole_coupling_mm_per_s": null}}}, "structure": {"cell": {"a": 16.567, "c": 9.98}, "sites": [["Rb", "18f", 0.0416, 0.1397, 0.3245], ["Rb", "18f", 0.0679, 0.8143, 0.0093], ["Np", "3a", 0, 0, 0], ["O", "3b", 0, 0, 0.5], ["O", "18f", 0.0349, 0.1169, 0.8813]], "relaxed_in": "r²SCAN+rVV10", "starting_structure": "a guess, made by putting other elements into another crystal's structure, and relaxing or resizing it with learned potentials"}, "ground_state": {"method": "r²SCAN+rVV10", "program": "dft", "energy_above_hull_meV_per_atom": 24, "magnetic_order": "antiferromagnetic"}, "notes_on_the_results": {"notes": ["At Np the calculation gives a quadrupole coupling eQVzz of +16.68 mm/s, from Vzz = +8.52 along c and η = 0.08, with Vzz in 10²¹ V/m².", "No quadrupole coupling is given as a value, since the f shell may be partly filled, and this calculation can't be relied on for which of its orbitals are filled.", "No hyperfine field is given, since at Np it usually comes mostly from the 5f electrons' orbital moment, which needs spin–orbit coupling.", "The remaining notes are on the crystal's structure and ground state.", "In its magnetic order, a distortion strains the crystal by up to 0.9% and shifts atoms by up to 0.05 Å, which is averaged out in the structure that is given."]}, "run_times": {"this_property": ["r²SCAN+rVV10 single point with electric field gradients, 2 runs (40 atoms, spin-polarised, 800 eV cutoff): 31 min (80 k-points) and 45 min (40 k-points) on 32 vCPUs (Intel Xeon)."]}}